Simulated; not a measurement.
{"formula": "SrScF5", "space_group": "Immm", "property": "band gap", "method": {"name": "HSE06, without phonons or spin–orbit coupling, but for the values that name the coupling", "program": "dft"}, "values": {"band_gap_eV": 9.01, "gap_type": "direct", "valence_top_at": "Γ", "conduction_bottom_at": "Γ", "least_direct_gap_eV": 9.01, "band_gap_with_spin_orbit_eV": 9.0}, "structure": {"cell": {"a": 4.074, "b": 6.912, "c": 8.677}, "sites": [["Sr", "2a", 0, 0, 0], ["Sc", "2c", 0.5, 0.5, 0], ["F", "2d", 0.5, 0, 0.5], ["F", "4h", 0, 0.294, 0.5], ["F", "4i", 0, 0, 0.2721]], "relaxed_in": "r²SCAN", "starting_structure": "a calculated one from the Alexandria database"}, "ground_state": {"method": "r²SCAN", "program": "dft", "energy_above_hull_meV_per_atom": 61, "band_gap_eV": 7.26, "magnetic_order": "none"}, "notes_on_the_results": {"notes": ["The gap with spin–orbit coupling is HSE06's, less the 0.01 eV that the coupling takes from the gap in r²SCAN on this structure."], "on_the_method": {"known_error": "In our tests on 19 halides to which it gave over 6 eV, HSE06 was 2 eV narrower than the measured gap on average."}}, "run_times": {"this_property": ["HSE06 single point with band energies (7 atoms, 45 k-points, bands at 6 k-points): 7 s on 16 vCPUs (AMD EPYC).", "r²SCAN+SOC single point with band energies (7 atoms, 80 k-points, with a search for the band edges over many further k-points): 10 s on 16 vCPUs (AMD EPYC).", "Together these used 4.5 vCPU-minutes.", "Of these, the runs added for a study of the band edges with spin–orbit coupling (methods run: r²SCAN+SOC) used 2.7 vCPU-minutes.", "A calculation may also rest on runs that weren't added for it."]}}